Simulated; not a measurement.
{"formula": "LaSi", "space_group": "Pnma", "property": "magnetic ground state among collinear orders", "method": {"name": "r²SCAN", "program": "dft", "known_error": "On metals with no moment on V to Ni or in an f shell in our tests, it told rightly whether a magnet has a net moment or is an antiferromagnet in 4 of 7, gave moments to 7 of 18 that have no magnetic order, and made weak magnets' moments several times too large. Its competing phases and elements may have used any of our builds. Put on one zero, their energies agreed within 0.13 meV per atom in nine of ten, but about one magnetic run in fifty ended in another state."}, "notes": ["The moments are spins alone, and a site's is that within a sphere whose radius is about 0.4 of its atom's shortest bond."], "caution": "Some of these results are doubtful; see the notes after them.", "structure": {"cell": {"a": 8.463, "b": 4.026, "c": 6.082}, "sites": [["La", "4c", 0.18, 0.25, 0.1142], ["Si", "4c", 0.0316, 0.25, 0.6138]], "relaxed_in": "r²SCAN", "starting_structure": "a measured one from the Crystallography Open Database"}, "values": {"magnetic_order": "antiferromagnetic", "kind_of_order_is_decided_in_this_method": true, "net_moment_μB_per_formula_unit": 0.0, "site_moments_μB": {"La": [0.08, -0.08], "Si": [0.02, -0.02]}, "list_of_orders": [{"order": "the ground state's order (spins opposed in none of the La–La pairs at 3.83 Å, all at 3.91 Å, all at 5.94 Å and 2/3 at 6.07 Å)", "energy_meV_per_magnetic_atom": -6.5}, {"order": "spins opposed in half of the La–La pairs at 3.83 Å, none at 3.91 Å, all at 5.94 Å and 2/3 at 6.07 Å", "energy_meV_per_magnetic_atom": -6.0}, {"order": "spins opposed in all of the Si–Si pairs at 2.50 Å", "energy_meV_per_magnetic_atom": -2.1}, {"order": "parallel spins", "energy_meV_per_magnetic_atom": 0}]}, "ground_state": {"method": "r²SCAN", "program": "dft", "energy_above_hull_meV_per_atom": 0}, "notes_on_the_results": {"notes": ["By their coarse meshes of k-points, the list's energies can be several meV off.", "Spins are parallel out to 3.83 Å, and opposed in all of the La–La pairs at 3.91 Å and in none at 4.03 Å. Each spin is spread over several atoms or lies between them. The spin density's absolute value adds up to 0.40 μB per formula unit, and the moments within atomic spheres, without their signs, to 0.09. The state that counts as parallel spins has a net moment of 0.44 μB per formula unit. DFT often gives a metal weak moments that the real one lacks, so this one's may not be real.", "This is the lowest state found from 23 collinear starts. The list's distances and energies, per La, are from rougher runs with fewer k-points, on the structure relaxed from parallel spins. With the full k-points, and relaxed only where that promised a gain, this state lies 7.3 meV per La below parallel spins. Relaxing this order promised next to no gain, so its structure is the one to which the parallel start relaxed. The list leaves out the starts that lost their opposed spins, or that were compared only on other k-points, and some higher states."]}}